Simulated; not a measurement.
{"formula": "SrCuZnF6", "space_group": "C2", "property": "magnetic ordering temperature, exchange couplings and magnons", "method": {"name": "r²SCAN+U (U = 3 eV on Cu) fit to collinear orders' energies, with a classical Monte Carlo", "program": "The DFT code and UppASD 6.0.2", "known_error": "Our tests had too few crystals with such spins to give its error."}, "notes": ["These values belong to the calculated collinear order, which may well not be the real one, and another order would have others.", "The couplings are from the energies of collinear orders, with the relaxed crystal held. 20 runs were made, in cells of up to 36 atoms. The k-meshes have 18 to 48 points.", "The Curie–Weiss temperature is much rougher than an ordering temperature, and can have the wrong sign where couplings compete.", "With the same couplings, quantum spins S would have mean-field and Curie–Weiss temperatures (S + 1)/S times as large as these classical ones.", "With a U the couplings and magnons may still be too strong. Classical spins order too low, which can hide that in the temperature.", "The remaining notes are on the crystal's structure and ground state.", "In our tests on five chlorides and bromides, the gap in r²SCAN with a U was up to 1.5 eV too narrow. We have tested no fluoride, whose gap may be several eV too narrow.", "r²SCAN+U can choose the wrong magnetic order, or give one to a crystal that really has none.", "With a U, an order of the d orbitals can distort a crystal far more than it really does."], "caution": "Some of these results are doubtful; see the notes after them.", "structure": {"cell": {"a": 5.2, "b": 9.335, "c": 5.226, "beta": 91.45}, "sites": [["Sr", "2a", 0, 0, 0], ["Cu", "2b", 0, 0.3339, 0.5], ["Zn", "2b", 0, 0.6641, 0.5], ["F", "4c", 0.1378, 0.5054, 0.2837], ["F", "4c", 0.1861, 0.1854, 0.2739], ["F", "4c", 0.1916, 0.8229, 0.2988]], "relaxed_in": "r²SCAN+U (U = 3 eV on Cu)", "starting_structure": "a calculated one from the Alexandria database"}, "values": {"curie_temperature_K": null}, "ground_state": {"method": "r²SCAN+U", "program": "dft", "energy_above_hull_meV_per_atom": 33, "magnetic_order": "ferromagnetic", "kind_of_order_is_decided_in_this_method": false}, "notes_on_the_results": {"notes": ["Without a U, this fit gave KCuF₃ five times its measured temperature, so with spins on Cu none of the figures below is given as a value.", "They are fitted to E = −Σ J e·e over pairs of unit vectors, so a positive J favours parallel spins. There are 7 couplings, out to 7.5 Å, which take in those of longer bonds. Of the couplings, 2 are too small to tell from none, and taken as none. The fit misses the energies by 0.00 meV per spin, where those energies span 0.05 meV per spin. The spins are Cu 1.0 μB, by the orders' net moments.", "The chief couplings in meV, each with the first atom's number of such neighbours: Cu–Cu −0.01 (2 at 5.20 Å), 0.00 (2 at 5.23 Å), +0.01 (4 at 5.34 Å), 0.00 (2 at 7.28 Å), 0.00 (4 at 7.43 Å).", "All of one atom's couplings add up to: Cu +0.02 meV.", "Cooled in UppASD, the model ends in a spiral or canted state, 0.01 meV per spin below this order. That gain is 41.2% of the cooled state's energy. In that state the Cu–Cu pairs at 5.23 Å that are parallel in this order have a mean cosine of −0.98, and the Cu–Cu pairs at 7.43 Å that are parallel in this order have a mean cosine of −1.00.", "In a classical Monte Carlo (UppASD) the cooled state orders at 0.09 K, against 0.15 K in mean field. That state isn't the collinear order that was calculated. In one direction the order has next to no stiffness, so the Monte Carlo's figure depends much on the shape of the sample that was simulated, and isn't given as a value. The Curie–Weiss temperature is +0.09 K for these classical spins.", "The remaining notes are on the crystal's structure and ground state.", "The crystal's relaxation began in space group P312 with 9 atoms in the primitive cell, and didn't keep that symmetry.", "The magnetic order is undecided, since the lowest states are too close to rank with confidence.", "The gap depends on the order: in r²SCAN+U and on the same k-points, another state, with opposed spins and no net moment, has a gap that is 0.05 eV wider."]}, "run_times": {"this_property": ["r²SCAN+U single point, 6 runs (18 atoms, spin-polarised): from 22 s to 37 s (both of those: 48 k-points) on 4 vCPUs (AMD EPYC), summing to 3.2 min.", "r²SCAN+U single point, 14 runs (spin-polarised): from 12 s (18 atoms, 36 k-points) to 43 s (36 atoms, 24 k-points) on 16 vCPUs, summing to 5.7 min.", "UppASD, classical Heisenberg Monte Carlo temperature scan with the model's ground state (1 spin and 7 couplings per cell, supercells of some thousands of spins): 46 s on 16 vCPUs (AMD EPYC).", "Together these used 1.9 vCPU-hours."]}}